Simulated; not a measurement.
{"material": "amorphous SiO₂/largely crystalline HfO₂ with an oxide layer of 75% Ce and 25% Sr", "family": "dipole layers between amorphous silica and largely crystalline hafnia", "design": {"dopant": "Sr", "codopant": "Ce", "share": 75}, "added_cations_1e14_per_cm2": {"Ce": 5.44, "Sr": 1.81}, "method": "Learned potentials made this structure. NEP89 quenched the two films, and PET-MAD relaxed them, and then, with every mass set to 25 u, melted the middle of the stack at 5000 K, held it at 3200 K for 4.5 ps, cooled it to 1400 K in 9 ps and then to 100 K, and relaxed it. r²SCAN at 500 eV (PAW, Γ point, dipole correction) then relaxed it for up to 12 steps, towards 0.12 eV/Å. Atoms tagged 0 stayed where the potentials put them, and those tagged 2 moved as one body. The undoped stacks' and crystalline oxides' values were calculated beforehand in the DFT code, with the same PAW files. A threshold shift is the vacuum step of a blank, which is the same stack with a layer of HfO₂, less this stack's.", "check_against_measurements": "This method missed its check: for six elements, differences between mean shifts were 0.32 V off, where 0.25 was allowed and predicting no change gives 0.44. That supports a large change's direction, and not its size. The other quantities are unchecked. No measured shift was compared for Ce. Measured with Sr alone, in other stacks: the most negative of five caps of unknown dose (Kirsch et al., Applied Physics Letters, 2008), whose shifts were 0.25 to 0.6 V in size (Sivasubramani et al., VLSI Symposium 2007).", "limits": "There is no silicon channel, gate metal or fixed charge, and the layer was put at the interface by hand. The potentials have no explicit long-range electrostatics. PET-MAD's energies favour large dipoles more than r²SCAN's do, so it probably exaggerates differences between layers. The slab's free faces can set its gap. The melt's height is fixed by an assumed volume for each oxide, which the added thickness mostly repeats.", "note": "This is one small glass. Its step scatters from glass to glass by 0.6 to 1.2 V, depending on the layer, so only the mean of many is a prediction. A state's shares are as the DFT code divides it among the atoms, and another division would give other shares.", "zero_of_the_shifts": "The blank only adds HfO₂ to HfO₂, which should shift nothing, yet its vacuum step lies 0.26 ± 0.05 V from that of the stack with no layer, for an unknown cause. So the zero of these shifts is unsure by about that much, and those from the blank were mostly more negative than the measured ones.", "threshold_shift_of_all_cells_V": {"mean": -0.599, "standard_error": 0.063, "cells": 122, "mean_from_the_stack_with_no_layer": -0.347}, "r2SCAN": {"vacuum_step_hafnia_less_silica_eV": -0.417, "slab_gap_eV": 0.801, "highest_filled_state_shares": {"O": 0.94, "Si": 0.0, "Hf": 0.06, "Ce": 0.0, "Sr": 0.0}, "lowest_empty_state_shares": {"O": 0.03, "Si": 0.0, "Hf": 0.0, "Ce": 0.97, "Sr": 0.0}, "threshold_shift_V": -1.36, "largest_force_left_eV_per_angstrom": 0.105, "dopants": {"Ce": {"effective_coordination_number": 5.38, "oxygen_bond_angstrom": 2.25, "share_of_its_oxygens_on_Si": 0.47, "share_of_its_oxygens_on_Hf": 0.6}, "Sr": {"effective_coordination_number": 5.08, "oxygen_bond_angstrom": 2.532, "share_of_its_oxygens_on_Si": 0.73, "share_of_its_oxygens_on_Hf": 0.18}}, "Si_O_Si_bridges": 40, "oxygens_on_one_Si": 16, "O_O_bonds": 0}, "structure_from_the_learned_potentials": {"cell_angstrom": [10.5, 10.5, 30.0], "elements": "O O Si O Si Si Si O O O O Si O O O O O O O Si O Si O Si O Si Si O O Si O Si O O O O O Si O O Si O Si Si O O Si O O O O Si Si O O O Si O Si O O O O O O O O Si O Si Si O O O O O Hf O O Hf Hf Hf O O Hf O O O O O Hf O O Hf Hf Hf Hf O O O O O Hf O Hf O O O Hf O O O O O O O Hf Hf Hf Hf Hf O Hf Hf O O O O O O Hf O O Hf O O O Hf O O Hf O O O O O Ce Ce O Sr O O O O O Ce Sr O O Ce O Ce O Ce O O", "tags": "1010111001001001011010101001001001000011101110100000010011100111011000101121211111112112222112121211112112212112222211111121211111112111122111111111111111111111111111", "positions_angstrom": [[3.77, 1.32, 10.065], [4.858, 1.587, 7.727], [4.805, 6.65, 9.622], [4.294, 5.002, 6.805], [0.744, 3.316, 11.414], [3.662, 4.458, 11.535], [3.018, 4.641, 17.608], [9.667, 4.363, 6.21], [8.791, 8.791, 8.353], [9.447, 6.596, 12.656], [9.619, 6.216, 7.873], [8.195, 3.984, 6.83], [3.904, 5.532, 10.336], [8.882, 0.385, 5.258], [7.023, 5.058, 6.474], [10.444, 3.889, 10.098], [2.601, 3.229, 5.994], [2.333, 3.545, 11.221], [8.236, 2.62, 10.778], [2.325, 1.642, 6.094], [1.247, 7.401, 13.878], [7.65, 1.052, 6.104], [3.458, 5.28, 12.932], [9.894, 7.629, 8.609], [3.385, 0.112, 15.182], [5.708, 5.776, 7.062], [1.197, 8.036, 6.334], [7.856, 7.796, 10.768], [0.794, 8.129, 7.931], [0.125, 5.529, 6.779], [5.296, 7.616, 10.873], [8.999, 10.402, 8.359], [2.305, 1.253, 7.698], [7.889, 10.022, 14.843], [0.942, 1.291, 5.352], [7.701, 0.554, 7.656], [5.988, 5.991, 8.65], [3.509, 1.893, 8.604], [8.32, 0.637, 12.376], [7.166, 5.625, 15.006], [8.215, 9.782, 13.301], [0.524, 9.231, 5.481], [6.557, 8.624, 11.18], [4.064, 1.11, 14.093], [4.969, 3.482, 11.709], [8.339, 3.732, 8.427], [10.172, 7.597, 13.752], [3.242, 3.494, 8.614], [4.696, 9.592, 7.17], [5.389, 7.23, 6.4], [7.774, 2.646, 6.051], [4.857, 0.524, 6.469], [4.173, 8.086, 7.078], [8.326, 5.284, 10.649], [3.883, 7.493, 8.572], [3.593, 0.827, 5.485], [8.823, 3.926, 9.948], [3.715, 3.216, 18.01], [8.977, 6.695, 11.129], [1.544, 5.079, 7.439], [6.196, 0.616, 5.571], [6.863, 8.926, 12.788], [2.919, 8.144, 19.991], [10.171, 7.228, 10.157], [0.556, 6.672, 5.713], [9.229, 0.346, 9.882], [9.474, 7.466, 15.239], [10.387, 0.167, 5.838], [2.803, 8.039, 6.217], [2.924, 4.26, 7.209], [9.174, 1.314, 11.161], [10.269, 0.291, 7.449], [4.857, 2.843, 21.992], [8.458, 0.988, 21.906], [6.064, 4.582, 22.918], [5.249, 8.178, 18.823], [1.789, 6.328, 23.895], [4.978, 6.419, 21.29], [2.294, 9.827, 18.009], [1.62, 6.488, 19.987], [10.236, 6.625, 16.944], [5.96, 10.108, 19.052], [6.066, 3.155, 16.592], [8.493, 8.068, 21.906], [9.474, 1.08, 23.673], [5.445, 1.274, 20.112], [1.355, 7.227, 17.9], [6.062, 1.082, 22.925], [8.26, 2.83, 24.019], [3.119, 8.08, 23.856], [6.952, 6.334, 22.3], [3.629, 5.926, 18.46], [4.997, 4.283, 19.979], [1.789, 9.826, 23.898], [3.943, 8.116, 21.97], [6.953, 2.831, 22.3], [1.534, 2.657, 20.074], [8.258, 6.324, 24.015], [7.536, 2.831, 20.387], [0.341, 4.01, 12.801], [9.232, 4.986, 17.68], [9.945, 9.924, 19.223], [9.476, 4.58, 23.66], [10.098, 6.087, 19.873], [0.026, 3.306, 17.118], [3.115, 1.078, 23.846], [0.038, 2.822, 22.956], [0.53, 8.191, 20.618], [6.952, 9.832, 22.303], [8.501, 4.666, 21.883], [2.51, 6.51, 21.995], [8.258, 9.826, 24.026], [0.037, 6.327, 22.959], [0.036, 9.826, 22.968], [6.062, 8.082, 22.927], [0.749, 4.575, 24.732], [3.919, 4.564, 21.874], [4.028, 1.056, 21.877], [7.516, 4.53, 16.6], [8.662, 4.613, 19.825], [5.713, 2.743, 18.819], [7.584, 9.741, 20.218], [9.474, 8.08, 23.668], [9.139, 8.103, 19.882], [3.117, 4.582, 23.844], [2.243, 4.582, 20.533], [1.468, 4.51, 18.112], [2.527, 9.819, 21.971], [1.075, 1.798, 18.16], [4.673, 7.977, 15.685], [5.668, 6.061, 19.224], [5.056, 9.708, 21.267], [0.749, 1.08, 24.742], [8.99, 1.116, 19.947], [1.362, 2.616, 15.8], [5.666, 1.494, 14.28], [8.706, 2.801, 16.265], [1.788, 2.827, 23.893], [0.748, 8.074, 24.74], [3.232, 4.983, 16.039], [1.479, 9.912, 19.985], [9.927, 3.062, 19.401], [0.419, 1.107, 20.756], [2.448, 2.659, 21.989], [7.427, 6.444, 20.228], [6.768, 9.574, 17.156], [2.826, 1.24, 17.06], [7.024, 1.108, 16.183], [0.263, 4.992, 15.739], [3.426, 8.321, 13.565], [5.005, 0.906, 17.618], [4.075, 0.239, 12.691], [7.497, 1.264, 18.379], [9.649, 9.053, 13.152], [8.799, 7.647, 17.888], [5.426, 1.323, 11.368], [5.239, 4.154, 14.292], [2.871, 1.103, 19.991], [6.294, 10.043, 10.488], [6.959, 7.813, 15.976], [3.341, 2.558, 14.052], [3.47, 8.045, 17.49], [7.002, 4.418, 18.62], [1.77, 4.311, 14.369], [0.19, 1.76, 11.514], [6.309, 6.279, 17.287]]}, "structure_after_r2SCAN": {"cell_angstrom": [10.5, 10.5, 30.0], "elements": "O O Si O Si Si Si O O O O Si O O O O O O O Si O Si O Si O Si Si O O Si O Si O O O O O Si O O Si O Si Si O O Si O O O O Si Si O O O Si O Si O O O O O O O O Si O Si Si O O O O O Hf O O Hf Hf Hf O O Hf O O O O O Hf O O Hf Hf Hf Hf O O O O O Hf O Hf O O O Hf O O O O O O O Hf Hf Hf Hf Hf O Hf Hf O O O O O O Hf O O Hf O O O Hf O O Hf O O O O O Ce Ce O Sr O O O O O Ce Sr O O Ce O Ce O Ce O O", "tags": "1010111001001001011010101001001001000011101110100000010011100111011000101121211111112112222112121211112112212112222211111121211111112111122111111111111111111111111111", "positions_angstrom": [[3.761, 1.325, 10.067], [4.858, 1.587, 7.727], [4.787, 6.625, 9.617], [4.294, 5.002, 6.805], [0.66, 3.308, 11.372], [3.527, 4.46, 11.505], [2.695, 4.822, 17.554], [9.667, 4.363, 6.21], [8.791, 8.791, 8.353], [9.354, 6.666, 12.681], [9.619, 6.216, 7.873], [8.195, 3.984, 6.83], [3.865, 5.505, 10.3], [8.882, 0.385, 5.258], [7.023, 5.058, 6.474], [10.407, 3.86, 10.03], [2.601, 3.229, 5.994], [2.247, 3.499, 11.17], [8.182, 2.668, 10.781], [2.325, 1.642, 6.094], [1.05, 7.513, 14.007], [7.65, 1.052, 6.104], [3.239, 5.302, 12.869], [9.894, 7.629, 8.609], [3.208, 0.164, 15.213], [5.708, 5.776, 7.062], [1.197, 8.036, 6.334], [7.819, 7.862, 10.798], [0.794, 8.129, 7.931], [0.125, 5.529, 6.779], [5.274, 7.574, 10.875], [8.999, 10.402, 8.359], [2.305, 1.253, 7.698], [7.675, 10.182, 14.849], [0.942, 1.291, 5.352], [7.701, 0.554, 7.656], [5.988, 5.991, 8.65], [3.509, 1.893, 8.604], [8.165, 0.692, 12.353], [6.835, 5.77, 14.989], [8.048, 9.873, 13.33], [0.524, 9.231, 5.481], [6.483, 8.633, 11.196], [3.813, 1.164, 14.084], [4.825, 3.477, 11.753], [8.339, 3.732, 8.427], [9.977, 7.685, 13.816], [3.242, 3.494, 8.614], [4.696, 9.592, 7.17], [5.389, 7.23, 6.4], [7.774, 2.646, 6.051], [4.857, 0.524, 6.469], [4.173, 8.086, 7.078], [8.313, 5.325, 10.641], [3.883, 7.493, 8.572], [3.593, 0.827, 5.485], [8.791, 3.955, 9.945], [3.364, 3.398, 18.003], [8.935, 6.745, 11.137], [1.544, 5.079, 7.439], [6.196, 0.616, 5.571], [6.728, 8.975, 12.808], [2.584, 8.341, 19.952], [10.144, 7.257, 10.169], [0.556, 6.672, 5.713], [9.164, 0.362, 9.887], [9.203, 7.559, 15.256], [10.387, 0.167, 5.838], [2.803, 8.039, 6.217], [2.924, 4.26, 7.209], [9.079, 1.341, 11.159], [10.269, 0.291, 7.449], [4.52, 3.034, 21.99], [8.112, 1.171, 21.878], [5.723, 4.774, 22.89], [4.912, 8.353, 18.793], [1.448, 6.52, 23.867], [4.647, 6.616, 21.246], [1.997, 10.041, 17.981], [1.282, 6.699, 19.983], [9.958, 6.73, 16.981], [5.617, 10.303, 19.071], [5.724, 3.29, 16.512], [8.144, 8.25, 21.869], [9.133, 1.271, 23.645], [5.148, 1.483, 20.121], [1.08, 7.424, 17.862], [5.722, 1.273, 22.898], [7.919, 3.021, 23.992], [2.778, 8.272, 23.828], [6.611, 6.526, 22.272], [3.343, 6.104, 18.365], [4.665, 4.458, 19.97], [1.448, 10.017, 23.871], [3.611, 8.306, 21.954], [6.612, 3.022, 22.272], [1.213, 2.844, 20.055], [7.917, 6.516, 23.987], [7.235, 3.028, 20.367], [0.197, 4.084, 12.691], [8.885, 5.118, 17.644], [9.627, 10.121, 19.192], [9.135, 4.772, 23.632], [9.778, 6.287, 19.765], [-0.312, 3.453, 17.075], [2.774, 1.27, 23.818], [-0.303, 3.014, 22.929], [0.187, 8.387, 20.614], [6.612, 10.024, 22.275], [8.173, 4.872, 21.845], [2.182, 6.698, 21.967], [7.917, 10.018, 23.998], [-0.304, 6.519, 22.931], [-0.304, 10.017, 22.94], [5.721, 8.273, 22.899], [0.408, 4.767, 24.705], [3.575, 4.744, 21.852], [3.694, 1.254, 21.876], [7.168, 4.677, 16.578], [8.321, 4.799, 19.785], [5.348, 2.919, 18.794], [7.26, 9.918, 20.181], [9.134, 8.272, 23.641], [8.81, 8.305, 19.848], [2.776, 4.773, 23.817], [1.912, 4.784, 20.455], [1.128, 4.72, 17.998], [2.2, 10.002, 21.947], [0.78, 1.997, 18.13], [4.424, 8.073, 15.663], [5.33, 6.228, 19.211], [4.727, 9.893, 21.213], [0.408, 1.272, 24.714], [8.669, 1.316, 19.933], [0.974, 2.708, 15.728], [5.434, 1.556, 14.136], [8.366, 2.924, 16.246], [1.447, 3.019, 23.865], [0.407, 8.266, 24.712], [2.945, 5.079, 15.971], [1.158, 10.105, 19.967], [9.614, 3.248, 19.372], [0.087, 1.299, 20.741], [2.119, 2.879, 21.962], [7.099, 6.614, 20.182], [6.425, 9.756, 17.145], [2.501, 1.431, 16.991], [6.736, 1.244, 16.196], [-0.058, 5.125, 15.694], [3.192, 8.401, 13.568], [4.661, 1.075, 17.633], [3.785, 0.294, 12.681], [7.152, 1.444, 18.372], [9.481, 9.143, 13.2], [8.498, 7.825, 17.836], [5.309, 1.313, 11.485], [4.972, 4.235, 14.257], [2.546, 1.289, 19.986], [6.169, 10.055, 10.527], [6.708, 7.96, 15.996], [3.074, 2.601, 14.13], [3.17, 8.257, 17.458], [6.652, 4.554, 18.586], [1.482, 4.406, 14.363], [0.097, 1.762, 11.538], [6.063, 6.44, 17.29]]}, "run_times": ["melt and quench of 2 cells with the learned potential PET-MAD, 64 runs (166 atoms): 2,033 to 5,588 s each on 4 vCPUs (AMD EPYC, Intel Xeon).", "r²SCAN relaxation, 128 runs (166 atoms): 487 to 14,001 s each on 16 vCPUs (AMD EPYC, Intel Xeon).", "HSE06 single point, 4 runs (166 atoms): 531 to 1,068 s each on 16 vCPUs (AMD EPYC, Intel Xeon)."]}